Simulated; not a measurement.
{"formula": "Na4PbSi2Te6", "space_group": "C2", "property": "electric field gradients and quadrupole couplings", "method": {"name": "r²SCAN+rVV10", "program": "dft", "known_error": "In our tests on 74 crystals, 83 quadrupole couplings of various elements lay typically 10% from the measured ones, and within 25% four times in five, though small ones can be far off."}, "notes": ["The gradients are for atoms at rest. Vzz is the tensor's principal value of largest size. A coupling is the size of eQVzz/h, for the isotope's tabulated quadrupole moment Q (Stone, IAEA, INDC(NDS)-0833, 2021). A site's number counts its element's sites in the structure's order.", "Spin–orbit coupling is left out, which can move the gradients at and beside Pb and Te. In our tests it moved some heavy elements' by next to nothing, and Bi's in Bi₂Se₃ by over half.", "We haven't compared a gradient at Pb with measurement, so the known error doesn't cover it.", "The remaining notes are on the crystal's structure and ground state.", "Without spin–orbit coupling, the gap in r²SCAN+rVV10 of a compound of Pb, Bi or Po can be far wider than the real one, as it is in PbTe and Bi₂Te₃.", "With spin–orbit coupling a gap in r²SCAN+rVV10 is usually too narrow, so it needn't be nearer the real one than the gap without."], "caution": "Some of these results are doubtful; see the notes after them.", "structure": {"cell": {"a": 7.589, "b": 13.13, "c": 8.365, "beta": 107.63}, "sites": [["Na", "2a", 0, 0, 0], ["Na", "2a", 0, 0.3248, 0], ["Na", "2a", 0, 0.6605, 0], ["Na", "2b", 0, 0.4945, 0.5], ["Pb", "2b", 0, 0.1623, 0.5], ["Si", "4c", 0.0482, 0.8285, 0.6473], ["Te", "4c", 0.2344, 0.8297, 0.2562], ["Te", "4c", 0.2359, 0.6696, 0.7431], ["Te", "4c", 0.2411, 0.9852, 0.746]], "relaxed_in": "r²SCAN+rVV10", "starting_structure": "a guess, made by putting other elements into another crystal's structure, and relaxing or resizing it with learned potentials"}, "values": {"sites": {"Na1": {"Vzz_1e21_V_per_m2": -0.56, "asymmetry": 0.07, "Vzz_axis": "towards a neighbouring Te", "isotope": "23Na", "quadrupole_coupling_size_MHz": 1.41, "highest_NQR_line_MHz": 0.705}, "Na2": {"Vzz_1e21_V_per_m2": 0.84, "asymmetry": 0.11, "Vzz_axis": "towards a neighbouring Te", "isotope": "23Na", "quadrupole_coupling_size_MHz": 2.11, "highest_NQR_line_MHz": 1.06}, "Na3": {"Vzz_1e21_V_per_m2": -0.36, "asymmetry": 0.31, "Vzz_axis": "towards a neighbouring Te", "isotope": "23Na", "quadrupole_coupling_size_MHz": 0.902, "highest_NQR_line_MHz": 0.458}, "Na4": {"Vzz_1e21_V_per_m2": 0.064, "asymmetry": 0.93, "Vzz_axis": "at 77° to its shortest bond (to Te)", "isotope": "23Na", "quadrupole_coupling_size_MHz": 0.162, "highest_NQR_line_MHz": 0.092}, "Pb": {"Vzz_1e21_V_per_m2": 0.74, "asymmetry": 0.57}, "Si": {"Vzz_1e21_V_per_m2": -2.7, "asymmetry": 0.07}, "Te1": {"Vzz_1e21_V_per_m2": 43.0, "asymmetry": 0.43}, "Te2": {"Vzz_1e21_V_per_m2": 42.6, "asymmetry": 0.42}, "Te3": {"Vzz_1e21_V_per_m2": 42.9, "asymmetry": 0.41}}}, "ground_state": {"method": "r²SCAN+rVV10", "program": "dft", "energy_above_hull_meV_per_atom": 0, "magnetic_order": "none"}, "notes_on_the_results": {"notes": ["Where the asymmetry is near 1, Vzz's sign and axis say little."]}, "run_times": {"this_property": ["r²SCAN+rVV10 single point with electric field gradients (13 atoms, 100 k-points): 12 s on 16 vCPUs (AMD EPYC)."]}}